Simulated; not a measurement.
{"formula": "Pd2Ge", "space_group": "P-62m", "property": "lattice thermal conductivity", "of": {"temperature_K": 600}, "method": {"name": "the phonons' Boltzmann equation with three-phonon, four-phonon and isotope scattering but none by electrons, and wave-like tunnelling between branches, on forces from r²SCAN", "program": "The DFT code, phono3py 4.13 and FourPhonon 1.3, with our own scripts for the force constants", "known_error": "In our tests near 300 K, some in PBEsol, crystals that were too anharmonic for this method or had imaginary modes came out at 0.3 to 4 times the measured value."}, "notes": ["In r²SCAN the crystal has no gap, or one of under 0.1 eV. Heat that electrons carry, which is most of a good metal's, is left out, and so is their scattering of phonons. In our test, InAs, InSb and black phosphorus, whose calculated gaps are under 0.1 eV, came within 13% of their measured conductivities. Cu, TiC and θ-TaN came within 15% of the lattice's part in published calculations that have that scattering, but W was 4 times as high. Al was about 2 to 3.5 times as high as published even without it.", "The supercells' electrons are smeared by 0.2 eV, which weakens any anomaly that comes from the Fermi surface.", "Wavevectors q are in the reciprocal axes of the conventional cell."], "caution": "Some of these results are doubtful; see the notes after them.", "structure": {"cell": {"a": 6.66, "c": 3.526}, "sites": [["Pd", "3f", 0.3935, 0, 0], ["Pd", "3g", 0.7333, 0, 0.5], ["Ge", "1a", 0, 0, 0], ["Ge", "2d", "1/3", "2/3", 0.5]], "relaxed_in": "r²SCAN", "starting_structure": "a calculated one from the Materials Project"}, "values": {"conductivity_W_per_m_K": null}, "ground_state": {"method": "r²SCAN", "program": "dft", "energy_above_hull_meV_per_atom": 0, "magnetic_order": "none"}, "notes_on_the_results": {"notes": ["The conductivity isn't settled at 600 K, since in displacements as large as thermal motion's the cubic forces are 31.9% of the harmonic ones, and we trust this perturbation theory only up to 30%. The fitted force constants give no imaginary phonon.", "Its phonons' widths are on average 16.4% of their frequencies, counting none as over 100%, where we trust this perturbation theory only up to 8%. The solution itself came to 0.69 W/(m K), as a mean over directions. That and the figures below may be far off, and count as no values. In our tests, crystals that were too anharmonic mostly came out at 0.4 to 0.9 times their measured conductivities, but CuI at 4 times. The force constants were fitted to the forces in 100 randomly displaced supercells, without the long-range forces of Born charges, which need a gap.", "By direction, the solution came to 0.65 W/(m K) in the plane of a and b, and 0.77 along c.", "The heat capacity is 2.72 MJ/(m³ K). In displacements as large as classical thermal motion's, the cubic forces are 32% of the harmonic ones. The strongest bonds set that figure, which says little of a loosely held atom. Over all the modes, most of which carry little heat, the phonons' widths are on average 16.4% of their frequencies. Four-phonon collisions make 28% of the scattering of those that carry the heat.", "Half of the heat is carried by phonons below 43 cm⁻¹, and nine tenths below 147, in a spectrum that reaches 267 and whose widest gap runs from 189 to 208. Half is carried by free paths of over 2.4 nm, in modes that hold 0.91% of the heat capacity. Half is carried by phonons that are faster than 1.9 km/s, and half by those that live longer than 0.97 ps. These medians follow whichever modes still carry the heat, so more scattering can raise them.", "By frequency, in steps of 20 cm⁻¹ from zero, the shares of the heat are 14, 35, 14, 6, 8, 7, 5, 5 and 4%, with 4% above 180. By branch, counted from the lowest at each wavevector, the first 6 carry 28, 20, 14, 6, 1 and 3%, and the other 21 together 29%.", "These are the 8 modes with the largest shares of the heat on this mesh of 1,215 wavevectors, each with its number of equivalent wavevectors, its frequency, speed and lifetime, and their joint share: branch 3 at q = (1/9, 0, 0), ×6, 29 cm⁻¹, 4.4 km/s, 4.0 ps, 6.0%; branch 2 at q = (1/9, 0, 0), ×6, 17 cm⁻¹, 2.7 km/s, 7.2 ps, 4.0%; branch 1 at q = (1/9, 0, 1/15), ×12, 13 cm⁻¹, 1.5 km/s, 13 ps, 3.9%; branch 2 at q = (1/9, 0, 1/15), ×12, 21 cm⁻¹, 2.4 km/s, 4.3 ps, 3.2%; branch 1 at q = (1/9, 0, 0), ×6, 12 cm⁻¹, 1.9 km/s, 10 ps, 2.9%; branch 1 at q = (1/9, 1/9, 1/15), ×12, 24 cm⁻¹, 2.7 km/s, 3.4 ps, 2.8%; branch 3 at q = (1/9, 0, 1/15), ×12, 43 cm⁻¹, 4.5 km/s, 0.97 ps, 2.7%; branch 1 at q = (1/9, 0, 2/15), ×12, 25 cm⁻¹, 2.6 km/s, 3.5 ps, 2.6%. The modes nearest Γ also stand for the longer waves that the mesh misses, so their shares, and those of the lowest frequencies, depend on the mesh. The four-phonon rates are sampled at random, so the lifetime and share of a mode that is scattered mostly that way can be far off.", "It would be 24% higher without four-phonon scattering, the same with one isotope of each element, and the same by relaxation times, which treat every collision as resisting the flow. Tunnelling between modes gives 50% of it, or 0.34 W/(m K), which is left out of the shares of the heat above. Tunnelling isn't calculated again for any figure in grains, with one isotope or without four-phonon scattering. Our own correction for the longest sound waves, which phono3py's mesh samples poorly, gives 6% of the conductivity. In grains of 100 nm, whose walls scatter every phonon, it is 0.67 W/(m K), or 97% as much.", "At 600 K its phonons are strongly damped. Heat then also shifts their frequencies, which is left out, and can change the value by a third or more.", "A separate calculation of its harmonic spectrum, by frozen waves, found no imaginary mode at its own wavevectors.", "The remaining notes are on the crystal's structure and ground state.", "Learned potentials relaxed some other structures of this formula and put them higher, and DFT didn't calculate them, so one may still be lower."]}, "run_times": {"this_property": ["Drawing of randomly displaced supercells: 1 s on 4 vCPUs (AMD EPYC).", "r²SCAN single point, 104 runs: from 23 s (27 atoms, 48 k-points) to 8.0 min (45 atoms, 72 k-points) on 16 vCPUs, summing to 1.8 h.", "phono3py and FourPhonon, phonon Boltzmann transport with three-phonon scattering and randomly sampled four-phonon processes, after a fit of force constants to given forces (9 atoms, 1,215 three-phonon q-points): 6.0 min on 16 vCPUs (AMD EPYC).", "Together these used 31 vCPU-hours."]}}